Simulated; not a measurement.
{"material": "amorphous Ta₀.₉Sr₀.₁O₂.₃₅ on 4H-SiC", "family": "amorphous insulators on GaN and silicon carbide", "design": {"channel": "4H-SiC", "host": "Ta", "guest": "Sr", "share": 0.1, "nitrogen": 0}, "what": "one periodic stack of amorphous Ta₀.₉Sr₀.₁O₂.₃₅ and 4H-SiC(0001), with two interfaces", "formula": "Sr3Ta26C120H24O80Si120", "method": "Quenched from the melt with the learned potential PET-MAD, and partly relaxed in r²SCAN with the channel's inner planes held. The barriers use this stack's line-up, HSE06 edges for the channel, and dielectric-dependent PBE0 edges for the vibrating glass. The channel is two mirrored halves, whose backs are capped with hydrogen and face each other across a gap.", "check_against_measurements": {"summary": "Barriers for holes were compared with 18 photoemission values from three groups, mostly of simple oxides on GaN. A change of insulator within one group's values was 0.63 eV off, against 1.03 eV for predicting no change, but among the metal oxides alone it was hardly better than predicting no change. Barriers for electrons failed the same check (1.6 eV off, no better than no change), and oxynitrides, the interface's own dipole and the other properties are unchecked.", "properties": {"barrier for holes": {"bar": "missed, with an error in a change of 0.63 eV, where 0.5 was allowed and predicting no change gives 1.03", "least_change_taken_as_resolved": "0.65 eV"}}, "failed": {"barrier for electrons": "an error in a change of 1.63 eV, against a bar of 0.50 and 1.60 for predicting no change"}}, "known_limit": "Against 12 measured cases on GaN and SiC, ten of this method's conduction edges were within about 0.8 eV, as often high as low. MgO's was about 3 eV too low, and that of an oxide of Al and Ti 1.5 eV too high. So a change in the barrier for electrons between insulators was no better than predicting none.", "caveats": ["By our own rule, a cell is partly crystallised if its cations' strongest Bragg peak is over half a perfect crystal's. Glassy ones have 0.15 to 0.4 of it, and some lie between.", "The hybrid's gaps of these glasses can miss those of real films by about 2 eV either way. Silica's is 9.9 eV against a measured 8.9 (Afanas'ev and Stesmans, 2000), and MgO's barriers on GaN are 2.3 eV for holes and 0.1 for electrons, against a measured 1.2 and 2.8 (Supardan and colleagues, 2019)."], "quench_ps": 13.8, "partly_crystallised": false, "strongest_bragg_peak_of_the_cations": 0.23, "barriers_ev": {"electrons": 0.504, "holes": 2.093}, "r2scan_gap_at_one_k_point_ev": 2.587, "largest_force_left_ev_angstrom": 0.449, "structure_from_learned_potential": {"lattice_angstrom": [[9.228, 5.328, 0.0], [-9.228, 5.328, 0.0], [0.0, 0.0, 48.312]], "sites_fractional": [["Si", 0.0038, 0.4995, 0.5657], ["Si", 0.1672, 0.8342, 0.5684], ["Si", 0.0051, 0.012, 0.5685], ["Si", 0.1708, 0.3393, 0.5635], ["Si", 0.3347, 0.6666, 0.566], ["Si", 0.3311, 0.1731, 0.5697], ["Si", 0.5024, 0.5073, 0.5677], ["Si", 0.6712, 0.8385, 0.5667], ["Si", 0.4963, 0.9998, 0.5687], ["Si", 0.6776, 0.3362, 0.5708], ["Si", 0.8391, 0.6701, 0.5668], ["Si", 0.8337, 0.1677, 0.566], ["C", 0.1689, 0.6699, 0.5541], ["C", 0.332, 0.0038, 0.5559], ["C", 0.1695, 0.1702, 0.5532], ["C", 0.3387, 0.5049, 0.5523], ["C", 0.5021, 0.8365, 0.5547], ["C", 0.5055, 0.3373, 0.5576], ["C", 0.6712, 0.6706, 0.5546], ["C", 0.8366, 0.0029, 0.554], ["C", 0.6643, 0.1664, 0.5551], ["C", 0.8362, 0.5018, 0.5543], ["C", 0.0039, 0.8406, 0.5554], ["C", 0.0001, 0.3333, 0.5524], ["Si", 0.1669, 0.6675, 0.5151], ["Si", 0.3329, 0.001, 0.516], ["Si", 0.1671, 0.1664, 0.5148], ["Si", 0.3347, 0.501, 0.5142], ["Si", 0.5005, 0.8343, 0.5153], ["Si", 0.5012, 0.3337, 0.5166], ["Si", 0.6673, 0.6671, 0.5153], ["Si", 0.8342, 0.0005, 0.5151], ["Si", 0.6655, 0.1666, 0.5158], ["Si", 0.833, 0.4997, 0.5154], ["Si", 0.0011, 0.8351, 0.5157], ["Si", 0.9996, 0.3331, 0.5142], ["C", 0.1667, 0.5, 0.5022], ["C", 0.3333, 0.8333, 0.5022], ["C", 0.1667, 1.0, 0.5022], ["C", 0.3333, 0.3333, 0.5022], ["C", 0.5, 0.6667, 0.5022], ["C", 0.5, 0.1667, 0.5022], ["C", 0.6667, 0.5, 0.5022], ["C", 0.8333, 0.8333, 0.5022], ["C", 0.6667, 1.0, 0.5022], ["C", 0.8333, 0.3333, 0.5022], ["C", 0.0, 0.6667, 0.5022], ["C", 0.0, 0.1667, 0.5022], ["Si", 0.1667, 0.5, 0.463], ["Si", 0.3333, 0.8333, 0.463], ["Si", 0.1667, 1.0, 0.463], ["Si", 0.3333, 0.3333, 0.463], ["Si", 0.5, 0.6667, 0.463], ["Si", 0.5, 0.1667, 0.463], ["Si", 0.6667, 0.5, 0.463], ["Si", 0.8333, 0.8333, 0.463], ["Si", 0.6667, 1.0, 0.463], ["Si", 0.8333, 0.3333, 0.463], ["Si", 0.0, 0.6667, 0.463], ["Si", 0.0, 0.1667, 0.463], ["C", 0.1667, 0.6667, 0.4499], ["C", 0.3333, 0.0, 0.4499], ["C", 0.1667, 0.1667, 0.4499], ["C", 0.3333, 0.5, 0.4499], ["C", 0.5, 0.8333, 0.4499], ["C", 0.5, 0.3333, 0.4499], ["C", 0.6667, 0.6667, 0.4499], ["C", 0.8333, 0.0, 0.4499], ["C", 0.6667, 0.1667, 0.4499], ["C", 0.8333, 0.5, 0.4499], ["C", 0.0, 0.8333, 0.4499], ["C", 0.0, 0.3333, 0.4499], ["Si", 0.1667, 0.6667, 0.4109], ["Si", 0.3333, 0.0, 0.4109], ["Si", 0.1667, 0.1667, 0.4109], ["Si", 0.3333, 0.5, 0.4109], ["Si", 0.5, 0.8333, 0.4109], ["Si", 0.5, 0.3333, 0.4109], ["Si", 0.6667, 0.6667, 0.4109], ["Si", 0.8333, 0.0, 0.4109], ["Si", 0.6667, 0.1667, 0.4109], ["Si", 0.8333, 0.5, 0.4109], ["Si", 0.0, 0.8333, 0.4109], ["Si", 0.0, 0.3333, 0.4109], ["C", 1.0, 0.5, 0.398], ["C", 0.1667, 0.8333, 0.398], ["C", 0.0, 0.0, 0.398], ["C", 0.1667, 0.3333, 0.398], ["C", 0.3333, 0.6667, 0.398], ["C", 0.3333, 0.1667, 0.398], ["C", 0.5, 0.5, 0.398], ["C", 0.6667, 0.8333, 0.398], ["C", 0.5, 1.0, 0.398], ["C", 0.6667, 0.3333, 0.398], ["C", 0.8333, 0.6667, 0.398], ["C", 0.8333, 0.1667, 0.398], ["Si", 1.0, 0.5, 0.3588], ["Si", 0.1667, 0.8333, 0.3588], ["Si", 0.0, 0.0, 0.3588], ["Si", 0.1667, 0.3333, 0.3588], ["Si", 0.3333, 0.6667, 0.3588], ["Si", 0.3333, 0.1667, 0.3588], ["Si", 0.5, 0.5, 0.3588], ["Si", 0.6667, 0.8333, 0.3588], ["Si", 0.5, 1.0, 0.3588], ["Si", 0.6667, 0.3333, 0.3588], ["Si", 0.8333, 0.6667, 0.3588], ["Si", 0.8333, 0.1667, 0.3588], ["C", 0.1667, 0.6667, 0.3457], ["C", 0.3333, 0.0, 0.3457], ["C", 0.1667, 0.1667, 0.3457], ["C", 0.3333, 0.5, 0.3457], ["C", 0.5, 0.8333, 0.3457], ["C", 0.5, 0.3333, 0.3457], ["C", 0.6667, 0.6667, 0.3457], ["C", 0.8333, 0.0, 0.3457], ["C", 0.6667, 0.1667, 0.3457], ["C", 0.8333, 0.5, 0.3457], ["C", 0.0, 0.8333, 0.3457], ["C", 0.0, 0.3333, 0.3457], ["H", 0.1667, 0.6667, 0.3236], ["H", 0.3333, 0.0, 0.3236], ["H", 0.1667, 0.1667, 0.3236], ["H", 0.3333, 0.5, 0.3236], ["H", 0.5, 0.8333, 0.3236], ["H", 0.5, 0.3333, 0.3236], ["H", 0.6667, 0.6667, 0.3236], ["H", 0.8333, 0.0, 0.3236], ["H", 0.6667, 0.1667, 0.3236], ["H", 0.8333, 0.5, 0.3236], ["H", 0.0, 0.8333, 0.3236], ["H", 0.0, 0.3333, 0.3236], ["Si", 0.0007, 0.5013, 0.9999], ["Si", 0.1648, 0.8318, 0.9998], ["Si", 0.998, 0.9996, 0.0013], ["Si", 0.1643, 0.3335, 0.0004], ["Si", 0.3303, 0.668, 0.9984], ["Si", 0.3337, 0.1728, 0.0001], ["Si", 0.5039, 0.506, 0.0006], ["Si", 0.6679, 0.8346, 0.0008], ["Si", 0.5008, 0.9983, 0.9983], ["Si", 0.6621, 0.3342, 0.9992], ["Si", 0.831, 0.6703, 0.9998], ["Si", 0.8334, 0.1678, 0.0011], ["C", 0.166, 0.6676, 0.0134], ["C", 0.3336, 0.0019, 0.0111], ["C", 0.1652, 0.1672, 0.0133], ["C", 0.3323, 0.5013, 0.0118], ["C", 0.4986, 0.8328, 0.0124], ["C", 0.4995, 0.3366, 0.0137], ["C", 0.6672, 0.6695, 0.0143], ["C", 0.8331, 0.0013, 0.014], ["C", 0.6648, 0.1673, 0.012], ["C", 0.832, 0.501, 0.0117], ["C", 0.0003, 0.8343, 0.0128], ["C", 0.9995, 0.3352, 0.0135], ["Si", 0.1668, 0.6669, 0.0521], ["Si", 0.3336, 0.0002, 0.0514], ["Si", 0.1666, 0.1669, 0.0523], ["Si", 0.3331, 0.5005, 0.0516], ["Si", 0.4994, 0.8331, 0.0517], ["Si", 0.5001, 0.3341, 0.0523], ["Si", 0.6667, 0.667, 0.0526], ["Si", 0.8332, 0.0, 0.0526], ["Si", 0.6659, 0.1666, 0.0516], ["Si", 0.8329, 0.5001, 0.0515], ["Si", 0.0, 0.8332, 0.0521], ["Si", 0.0001, 0.3339, 0.0523], ["C", 0.1667, 0.5, 0.065], ["C", 0.3333, 0.8333, 0.065], ["C", 0.1667, 1.0, 0.065], ["C", 0.3333, 0.3333, 0.065], ["C", 0.5, 0.6667, 0.065], ["C", 0.5, 0.1667, 0.065], ["C", 0.6667, 0.5, 0.065], ["C", 0.8333, 0.8333, 0.065], ["C", 0.6667, 1.0, 0.065], ["C", 0.8333, 0.3333, 0.065], ["C", 0.0, 0.6667, 0.065], ["C", 0.0, 0.1667, 0.065], ["Si", 0.1667, 0.5, 0.1042], ["Si", 0.3333, 0.8333, 0.1042], ["Si", 0.1667, 1.0, 0.1042], ["Si", 0.3333, 0.3333, 0.1042], ["Si", 0.5, 0.6667, 0.1042], ["Si", 0.5, 0.1667, 0.1042], ["Si", 0.6667, 0.5, 0.1042], ["Si", 0.8333, 0.8333, 0.1042], ["Si", 0.6667, 1.0, 0.1042], ["Si", 0.8333, 0.3333, 0.1042], ["Si", 0.0, 0.6667, 0.1042], ["Si", 0.0, 0.1667, 0.1042], ["C", 0.1667, 0.6667, 0.1173], ["C", 0.3333, 0.0, 0.1173], ["C", 0.1667, 0.1667, 0.1173], ["C", 0.3333, 0.5, 0.1173], ["C", 0.5, 0.8333, 0.1173], ["C", 0.5, 0.3333, 0.1173], ["C", 0.6667, 0.6667, 0.1173], ["C", 0.8333, 0.0, 0.1173], ["C", 0.6667, 0.1667, 0.1173], ["C", 0.8333, 0.5, 0.1173], ["C", 0.0, 0.8333, 0.1173], ["C", 0.0, 0.3333, 0.1173], ["Si", 0.1667, 0.6667, 0.1564], ["Si", 0.3333, 0.0, 0.1564], ["Si", 0.1667, 0.1667, 0.1564], ["Si", 0.3333, 0.5, 0.1564], ["Si", 0.5, 0.8333, 0.1564], ["Si", 0.5, 0.3333, 0.1564], ["Si", 0.6667, 0.6667, 0.1564], ["Si", 0.8333, 0.0, 0.1564], ["Si", 0.6667, 0.1667, 0.1564], ["Si", 0.8333, 0.5, 0.1564], ["Si", 0.0, 0.8333, 0.1564], ["Si", 0.0, 0.3333, 0.1564], ["C", 1.0, 0.5, 0.1693], ["C", 0.1667, 0.8333, 0.1693], ["C", 0.0, 0.0, 0.1693], ["C", 0.1667, 0.3333, 0.1693], ["C", 0.3333, 0.6667, 0.1693], ["C", 0.3333, 0.1667, 0.1693], ["C", 0.5, 0.5, 0.1693], ["C", 0.6667, 0.8333, 0.1693], ["C", 0.5, 1.0, 0.1693], ["C", 0.6667, 0.3333, 0.1693], ["C", 0.8333, 0.6667, 0.1693], ["C", 0.8333, 0.1667, 0.1693], ["Si", 1.0, 0.5, 0.2085], ["Si", 0.1667, 0.8333, 0.2085], ["Si", 0.0, 0.0, 0.2085], ["Si", 0.1667, 0.3333, 0.2085], ["Si", 0.3333, 0.6667, 0.2085], ["Si", 0.3333, 0.1667, 0.2085], ["Si", 0.5, 0.5, 0.2085], ["Si", 0.6667, 0.8333, 0.2085], ["Si", 0.5, 1.0, 0.2085], ["Si", 0.6667, 0.3333, 0.2085], ["Si", 0.8333, 0.6667, 0.2085], ["Si", 0.8333, 0.1667, 0.2085], ["C", 0.1667, 0.6667, 0.2215], ["C", 0.3333, 0.0, 0.2215], ["C", 0.1667, 0.1667, 0.2215], ["C", 0.3333, 0.5, 0.2215], ["C", 0.5, 0.8333, 0.2215], ["C", 0.5, 0.3333, 0.2215], ["C", 0.6667, 0.6667, 0.2215], ["C", 0.8333, 0.0, 0.2215], ["C", 0.6667, 0.1667, 0.2215], ["C", 0.8333, 0.5, 0.2215], ["C", 0.0, 0.8333, 0.2215], ["C", 0.0, 0.3333, 0.2215], ["H", 0.1667, 0.6667, 0.2437], ["H", 0.3333, 0.0, 0.2437], ["H", 0.1667, 0.1667, 0.2437], ["H", 0.3333, 0.5, 0.2437], ["H", 0.5, 0.8333, 0.2437], ["H", 0.5, 0.3333, 0.2437], ["H", 0.6667, 0.6667, 0.2437], ["H", 0.8333, 0.0, 0.2437], ["H", 0.6667, 0.1667, 0.2437], ["H", 0.8333, 0.5, 0.2437], ["H", 0.0, 0.8333, 0.2437], ["H", 0.0, 0.3333, 0.2437], ["O", 0.3416, 0.2004, 0.9666], ["O", 0.379, 0.4174, 0.9224], ["O", 0.2385, 0.3669, 0.755], ["Sr", 0.6208, 0.1231, 0.8166], ["Ta", 0.3328, 0.8896, 0.6334], ["Ta", 0.1645, 0.2176, 0.6251], ["O", 0.7699, 0.0023, 0.6566], ["O", 0.3663, 0.2666, 0.703], ["Ta", 0.8274, 0.5866, 0.8942], ["Ta", 0.4243, 0.8911, 0.7294], ["O", 0.0706, 0.0682, 0.8274], ["O", 0.6427, 0.3907, 0.6962], ["O", 0.3158, 0.6726, 0.9648], ["O", 0.7353, 0.8938, 0.7702], ["O", 0.4992, 0.5349, 0.601], ["O", 0.3041, 0.3365, 0.8639], ["O", 0.6366, 0.3296, 0.9657], ["O", 0.3333, 0.6579, 0.5995], ["O", 0.4943, 0.9204, 0.7658], ["Ta", 0.9336, 0.7727, 0.7202], ["Ta", 0.5901, 0.2236, 0.8813], ["O", 0.0614, 0.4863, 0.7561], ["O", 0.5769, 0.8829, 0.712], ["Ta", 0.5493, 0.7829, 0.7885], ["Ta", 0.2149, 0.5072, 0.7321], ["Ta", 0.5329, 0.4639, 0.7174], ["O", 0.8485, 0.1656, 0.9675], ["O", 0.6761, 0.8335, 0.9673], ["O", 0.593, 0.6923, 0.6498], ["O", 0.1246, 0.1648, 0.9157], ["O", 0.6621, 0.4221, 0.8739], ["O", 0.5732, 0.0436, 0.9052], ["Ta", 0.1595, 0.2586, 0.8338], ["Ta", 0.69, 0.6972, 0.9397], ["Ta", 0.492, 0.338, 0.942], ["O", 0.1847, 0.3515, 0.5965], ["O", 0.8062, 0.3319, 0.7951], ["O", 0.718, 0.3387, 0.6039], ["Ta", 0.4005, 0.4557, 0.7793], ["Sr", 0.958, 0.7924, 0.817], ["O", 0.506, 0.9872, 0.9643], ["O", 0.9931, 0.0072, 0.9667], ["O", 0.1504, 0.8129, 0.653], ["O", 0.0446, 0.2705, 0.8658], ["O", 0.9279, 0.8524, 0.6461], ["O", 0.6537, 0.5118, 0.9239], ["O", 0.7971, 0.2916, 0.662], ["O", 0.4705, 0.2186, 0.9127], ["O", 0.7568, 0.2086, 0.8633], ["Ta", 0.9985, 0.4553, 0.7933], ["O", 0.9447, 0.6088, 0.7045], ["O", 0.4017, 0.0359, 0.7147], ["O", 0.0172, 0.2657, 0.6382], ["O", 0.8327, 0.3949, 0.9041], ["O", 0.0879, 0.361, 0.8126], ["O", 0.8232, 0.6881, 0.9667], ["Ta", 0.2849, 0.0836, 0.6869], ["O", 0.575, 0.6216, 0.7966], ["O", 0.0098, 0.6522, 0.9158], ["O", 0.8589, 0.676, 0.6005], ["O", 0.1542, 0.8132, 0.9655], ["O", 0.5169, 0.4124, 0.755], ["O", 0.884, 0.9307, 0.7122], ["O", 0.311, 0.7883, 0.9182], ["Ta", 0.4156, 0.5979, 0.6292], ["O", 0.4663, 0.9809, 0.6026], ["O", 0.2661, 0.7127, 0.7246], ["O", 0.0157, 0.5103, 0.9661], ["Ta", 0.7599, 0.8594, 0.6368], ["O", 0.9658, 0.7839, 0.756], ["O", 0.3832, 0.7596, 0.6469], ["O", 0.0364, 0.6266, 0.8079], ["O", 0.8293, 0.1444, 0.7307], ["O", 0.4747, 0.1395, 0.8525], ["Ta", 0.8204, 0.4707, 0.678], ["O", 0.8655, 0.1361, 0.9155], ["O", 0.3071, 0.4175, 0.644], ["O", 0.1133, 0.4176, 0.7024], ["O", 0.5723, 0.7677, 0.9204], ["O", 0.7157, 0.6446, 0.7195], ["O", 0.1625, 0.8211, 0.6032], ["O", 0.7874, 0.5892, 0.6551], ["Ta", 0.9972, 0.1573, 0.9463], ["O", 0.9767, 0.5339, 0.6461], ["O", 0.6828, 0.8507, 0.6006], ["O", 0.0151, 0.0452, 0.6024], ["O", 0.5238, 0.5195, 0.9668], ["Ta", 0.1431, 0.6678, 0.9418], ["O", 0.394, 0.0475, 0.6582], ["O", 0.1748, 0.1303, 0.6599], ["Ta", 0.9069, 0.282, 0.8903], ["Ta", 0.2267, 0.344, 0.8985], ["O", 0.8338, 0.1739, 0.5995], ["O", 0.5582, 0.869, 0.8203], ["Ta", 0.5025, 0.8944, 0.9297], ["O", 0.1098, 0.4277, 0.9091], ["O", 0.0072, 0.4844, 0.599], ["O", 0.3287, 0.3309, 0.8088], ["O", 0.3652, 0.6226, 0.774], ["O", 0.1209, 0.933, 0.7045], ["O", 0.4163, 0.548, 0.7164], ["O", 0.3046, 0.181, 0.6033], ["Sr", 0.9711, 0.1812, 0.6856], ["Ta", 0.9737, 0.7069, 0.6332], ["O", 0.9001, 0.6782, 0.8622], ["Ta", 0.8832, 0.331, 0.6248], ["Ta", 0.7524, 0.9556, 0.7329], ["O", 0.1435, 0.315, 0.9662], ["O", 0.8249, 0.7606, 0.9114]]}, "structure_after_r2scan": {"lattice_angstrom": [[9.228, 5.328, 0.0], [-9.228, 5.328, 0.0], [0.0, 0.0, 48.312]], "sites_fractional": [["Si", 0.9994, 0.4993, 0.5664], ["Si", 0.1648, 0.8309, 0.5677], ["Si", 0.9957, 0.9979, 0.5676], ["Si", 0.1653, 0.3346, 0.5643], ["Si", 0.3338, 0.6656, 0.5671], ["Si", 0.3256, 0.1706, 0.5704], ["Si", 0.5004, 0.5018, 0.5665], ["Si", 0.6645, 0.8308, 0.5666], ["Si", 0.4954, 0.9974, 0.5678], ["Si", 0.6752, 0.3302, 0.5703], ["Si", 0.8351, 0.6661, 0.5667], ["Si", 0.8319, 0.1615, 0.5655], ["C", 0.1671, 0.6659, 0.5544], ["C", 0.3297, 0.0025, 0.5561], ["C", 0.1625, 0.1648, 0.5541], ["C", 0.334, 0.5008, 0.5531], ["C", 0.4986, 0.8329, 0.5542], ["C", 0.5023, 0.3316, 0.5576], ["C", 0.6682, 0.6661, 0.5538], ["C", 0.831, 0.9961, 0.5535], ["C", 0.6637, 0.1625, 0.5547], ["C", 0.8325, 0.4985, 0.5544], ["C", 0.0009, 0.8338, 0.5544], ["C", 0.9971, 0.3327, 0.5532], ["Si", 0.1668, 0.6664, 0.5152], ["Si", 0.3322, 0.001, 0.516], ["Si", 0.1659, 0.1655, 0.5152], ["Si", 0.3337, 0.5007, 0.5147], ["Si", 0.4999, 0.8334, 0.5152], ["Si", 0.5007, 0.3323, 0.5165], ["Si", 0.6672, 0.6666, 0.515], ["Si", 0.8328, 0.999, 0.5149], ["Si", 0.6656, 0.1659, 0.5155], ["Si", 0.8325, 0.4992, 0.5154], ["Si", 0.0005, 0.8337, 0.5153], ["Si", 0.9992, 0.3334, 0.5146], ["C", 0.1667, 0.5, 0.5022], ["C", 0.3333, 0.8333, 0.5022], ["C", 0.1667, 1.0, 0.5022], ["C", 0.3333, 0.3333, 0.5022], ["C", 0.5, 0.6667, 0.5022], ["C", 0.5, 0.1667, 0.5022], ["C", 0.6667, 0.5, 0.5022], ["C", 0.8333, 0.8333, 0.5022], ["C", 0.6667, 1.0, 0.5022], ["C", 0.8333, 0.3333, 0.5022], ["C", 0.0, 0.6667, 0.5022], ["C", 0.0, 0.1667, 0.5022], ["Si", 0.1667, 0.5, 0.463], ["Si", 0.3333, 0.8333, 0.463], ["Si", 0.1667, 1.0, 0.463], ["Si", 0.3333, 0.3333, 0.463], ["Si", 0.5, 0.6667, 0.463], ["Si", 0.5, 0.1667, 0.463], ["Si", 0.6667, 0.5, 0.463], ["Si", 0.8333, 0.8333, 0.463], ["Si", 0.6667, 1.0, 0.463], ["Si", 0.8333, 0.3333, 0.463], ["Si", 0.0, 0.6667, 0.463], ["Si", 0.0, 0.1667, 0.463], ["C", 0.1667, 0.6667, 0.4499], ["C", 0.3333, 0.0, 0.4499], ["C", 0.1667, 0.1667, 0.4499], ["C", 0.3333, 0.5, 0.4499], ["C", 0.5, 0.8333, 0.4499], ["C", 0.5, 0.3333, 0.4499], ["C", 0.6667, 0.6667, 0.4499], ["C", 0.8333, 0.0, 0.4499], ["C", 0.6667, 0.1667, 0.4499], ["C", 0.8333, 0.5, 0.4499], ["C", 0.0, 0.8333, 0.4499], ["C", 0.0, 0.3333, 0.4499], ["Si", 0.1667, 0.6667, 0.4109], ["Si", 0.3333, 0.0, 0.4109], ["Si", 0.1667, 0.1667, 0.4109], ["Si", 0.3333, 0.5, 0.4109], ["Si", 0.5, 0.8333, 0.4109], ["Si", 0.5, 0.3333, 0.4109], ["Si", 0.6667, 0.6667, 0.4109], ["Si", 0.8333, 0.0, 0.4109], ["Si", 0.6667, 0.1667, 0.4109], ["Si", 0.8333, 0.5, 0.4109], ["Si", 0.0, 0.8333, 0.4109], ["Si", 0.0, 0.3333, 0.4109], ["C", 1.0, 0.5, 0.398], ["C", 0.1667, 0.8333, 0.398], ["C", 0.0, 0.0, 0.398], ["C", 0.1667, 0.3333, 0.398], ["C", 0.3333, 0.6667, 0.398], ["C", 0.3333, 0.1667, 0.398], ["C", 0.5, 0.5, 0.398], ["C", 0.6667, 0.8333, 0.398], ["C", 0.5, 1.0, 0.398], ["C", 0.6667, 0.3333, 0.398], ["C", 0.8333, 0.6667, 0.398], ["C", 0.8333, 0.1667, 0.398], ["Si", 1.0, 0.5, 0.3588], ["Si", 0.1667, 0.8333, 0.3588], ["Si", 0.0, 0.0, 0.3588], ["Si", 0.1667, 0.3333, 0.3588], ["Si", 0.3333, 0.6667, 0.3588], ["Si", 0.3333, 0.1667, 0.3588], ["Si", 0.5, 0.5, 0.3588], ["Si", 0.6667, 0.8333, 0.3588], ["Si", 0.5, 1.0, 0.3588], ["Si", 0.6667, 0.3333, 0.3588], ["Si", 0.8333, 0.6667, 0.3588], ["Si", 0.8333, 0.1667, 0.3588], ["C", 0.1667, 0.6667, 0.3457], ["C", 0.3333, 0.0, 0.3457], ["C", 0.1667, 0.1667, 0.3457], ["C", 0.3333, 0.5, 0.3457], ["C", 0.5, 0.8333, 0.3457], ["C", 0.5, 0.3333, 0.3457], ["C", 0.6667, 0.6667, 0.3457], ["C", 0.8333, 0.0, 0.3457], ["C", 0.6667, 0.1667, 0.3457], ["C", 0.8333, 0.5, 0.3457], ["C", 0.0, 0.8333, 0.3457], ["C", 0.0, 0.3333, 0.3457], ["H", 0.1667, 0.6667, 0.3236], ["H", 0.3333, 0.0, 0.3236], ["H", 0.1667, 0.1667, 0.3236], ["H", 0.3333, 0.5, 0.3236], ["H", 0.5, 0.8333, 0.3236], ["H", 0.5, 0.3333, 0.3236], ["H", 0.6667, 0.6667, 0.3236], ["H", 0.8333, 0.0, 0.3236], ["H", 0.6667, 0.1667, 0.3236], ["H", 0.8333, 0.5, 0.3236], ["H", 0.0, 0.8333, 0.3236], ["H", 0.0, 0.3333, 0.3236], ["Si", 0.0016, 0.501, 1.0], ["Si", 0.1647, 0.8338, 0.0008], ["Si", 0.996, 0.9977, 0.0015], ["Si", 0.1638, 0.3317, 0.0001], ["Si", 0.3314, 0.6688, 0.9995], ["Si", 0.3328, 0.1696, 0.001], ["Si", 0.5025, 0.5003, 0.9999], ["Si", 0.6631, 0.8311, 0.9999], ["Si", 0.4999, 0.9962, 0.9993], ["Si", 0.6633, 0.3302, 0.0003], ["Si", 0.8304, 0.6691, 0.0], ["Si", 0.8322, 0.165, 0.001], ["C", 0.1658, 0.6676, 0.0135], ["C", 0.3335, 0.0009, 0.0121], ["C", 0.1642, 0.1658, 0.0132], ["C", 0.3324, 0.4996, 0.0113], ["C", 0.4983, 0.8314, 0.0133], ["C", 0.4997, 0.3341, 0.0139], ["C", 0.6647, 0.6668, 0.0135], ["C", 0.8298, 0.9973, 0.0135], ["C", 0.6654, 0.1647, 0.0127], ["C", 0.8324, 0.5001, 0.0116], ["C", 0.9988, 0.8332, 0.0132], ["C", 0.9992, 0.3339, 0.0131], ["Si", 0.1667, 0.6669, 0.0522], ["Si", 0.3337, 0.0, 0.0518], ["Si", 0.1662, 0.1666, 0.0523], ["Si", 0.3332, 0.5, 0.0515], ["Si", 0.4997, 0.8328, 0.0521], ["Si", 0.5002, 0.3338, 0.0524], ["Si", 0.666, 0.6666, 0.0522], ["Si", 0.8321, 0.999, 0.0523], ["Si", 0.6662, 0.1659, 0.052], ["Si", 0.8331, 0.5, 0.0516], ["Si", 0.9996, 0.8332, 0.0523], ["Si", 0.9999, 0.3336, 0.0521], ["C", 0.1667, 0.5, 0.065], ["C", 0.3333, 0.8333, 0.065], ["C", 0.1667, 1.0, 0.065], ["C", 0.3333, 0.3333, 0.065], ["C", 0.5, 0.6667, 0.065], ["C", 0.5, 0.1667, 0.065], ["C", 0.6667, 0.5, 0.065], ["C", 0.8333, 0.8333, 0.065], ["C", 0.6667, 1.0, 0.065], ["C", 0.8333, 0.3333, 0.065], ["C", 0.0, 0.6667, 0.065], ["C", 0.0, 0.1667, 0.065], ["Si", 0.1667, 0.5, 0.1042], ["Si", 0.3333, 0.8333, 0.1042], ["Si", 0.1667, 1.0, 0.1042], ["Si", 0.3333, 0.3333, 0.1042], ["Si", 0.5, 0.6667, 0.1042], ["Si", 0.5, 0.1667, 0.1042], ["Si", 0.6667, 0.5, 0.1042], ["Si", 0.8333, 0.8333, 0.1042], ["Si", 0.6667, 1.0, 0.1042], ["Si", 0.8333, 0.3333, 0.1042], ["Si", 0.0, 0.6667, 0.1042], ["Si", 0.0, 0.1667, 0.1042], ["C", 0.1667, 0.6667, 0.1173], ["C", 0.3333, 0.0, 0.1173], ["C", 0.1667, 0.1667, 0.1173], ["C", 0.3333, 0.5, 0.1173], ["C", 0.5, 0.8333, 0.1173], ["C", 0.5, 0.3333, 0.1173], ["C", 0.6667, 0.6667, 0.1173], ["C", 0.8333, 0.0, 0.1173], ["C", 0.6667, 0.1667, 0.1173], ["C", 0.8333, 0.5, 0.1173], ["C", 0.0, 0.8333, 0.1173], ["C", 0.0, 0.3333, 0.1173], ["Si", 0.1667, 0.6667, 0.1564], ["Si", 0.3333, 0.0, 0.1564], ["Si", 0.1667, 0.1667, 0.1564], ["Si", 0.3333, 0.5, 0.1564], ["Si", 0.5, 0.8333, 0.1564], ["Si", 0.5, 0.3333, 0.1564], ["Si", 0.6667, 0.6667, 0.1564], ["Si", 0.8333, 0.0, 0.1564], ["Si", 0.6667, 0.1667, 0.1564], ["Si", 0.8333, 0.5, 0.1564], ["Si", 0.0, 0.8333, 0.1564], ["Si", 0.0, 0.3333, 0.1564], ["C", 1.0, 0.5, 0.1693], ["C", 0.1667, 0.8333, 0.1693], ["C", 0.0, 0.0, 0.1693], ["C", 0.1667, 0.3333, 0.1693], ["C", 0.3333, 0.6667, 0.1693], ["C", 0.3333, 0.1667, 0.1693], ["C", 0.5, 0.5, 0.1693], ["C", 0.6667, 0.8333, 0.1693], ["C", 0.5, 1.0, 0.1693], ["C", 0.6667, 0.3333, 0.1693], ["C", 0.8333, 0.6667, 0.1693], ["C", 0.8333, 0.1667, 0.1693], ["Si", 1.0, 0.5, 0.2085], ["Si", 0.1667, 0.8333, 0.2085], ["Si", 0.0, 0.0, 0.2085], ["Si", 0.1667, 0.3333, 0.2085], ["Si", 0.3333, 0.6667, 0.2085], ["Si", 0.3333, 0.1667, 0.2085], ["Si", 0.5, 0.5, 0.2085], ["Si", 0.6667, 0.8333, 0.2085], ["Si", 0.5, 1.0, 0.2085], ["Si", 0.6667, 0.3333, 0.2085], ["Si", 0.8333, 0.6667, 0.2085], ["Si", 0.8333, 0.1667, 0.2085], ["C", 0.1667, 0.6667, 0.2215], ["C", 0.3333, 0.0, 0.2215], ["C", 0.1667, 0.1667, 0.2215], ["C", 0.3333, 0.5, 0.2215], ["C", 0.5, 0.8333, 0.2215], ["C", 0.5, 0.3333, 0.2215], ["C", 0.6667, 0.6667, 0.2215], ["C", 0.8333, 0.0, 0.2215], ["C", 0.6667, 0.1667, 0.2215], ["C", 0.8333, 0.5, 0.2215], ["C", 0.0, 0.8333, 0.2215], ["C", 0.0, 0.3333, 0.2215], ["H", 0.1667, 0.6667, 0.2437], ["H", 0.3333, 0.0, 0.2437], ["H", 0.1667, 0.1667, 0.2437], ["H", 0.3333, 0.5, 0.2437], ["H", 0.5, 0.8333, 0.2437], ["H", 0.5, 0.3333, 0.2437], ["H", 0.6667, 0.6667, 0.2437], ["H", 0.8333, 0.0, 0.2437], ["H", 0.6667, 0.1667, 0.2437], ["H", 0.8333, 0.5, 0.2437], ["H", 0.0, 0.8333, 0.2437], ["H", 0.0, 0.3333, 0.2437], ["O", 0.3401, 0.1916, 0.9673], ["O", 0.3941, 0.3811, 0.9176], ["O", 0.2029, 0.3079, 0.7508], ["Sr", 0.6097, 0.0792, 0.8205], ["Ta", 0.3403, 0.863, 0.6304], ["Ta", 0.1974, 0.2587, 0.6297], ["O", 0.8195, 0.9796, 0.6506], ["O", 0.3487, 0.2176, 0.7057], ["Ta", 0.8183, 0.5475, 0.8924], ["Ta", 0.4156, 0.8357, 0.7184], ["O", 0.0344, 0.9892, 0.8204], ["O", 0.6181, 0.3615, 0.694], ["O", 0.3245, 0.6823, 0.9656], ["O", 0.7011, 0.815, 0.7725], ["O", 0.4967, 0.5225, 0.5997], ["O", 0.2662, 0.2171, 0.8601], ["O", 0.6417, 0.3145, 0.9667], ["O", 0.3431, 0.6733, 0.6013], ["O", 0.4968, 0.8558, 0.7542], ["Ta", 0.9132, 0.7324, 0.7202], ["Ta", 0.569, 0.146, 0.8867], ["O", 0.0387, 0.4415, 0.7537], ["O", 0.5843, 0.8495, 0.7039], ["Ta", 0.5056, 0.7182, 0.7864], ["Ta", 0.1893, 0.458, 0.7287], ["Ta", 0.5114, 0.4239, 0.718], ["O", 0.8478, 0.1606, 0.9673], ["O", 0.6528, 0.8213, 0.9655], ["O", 0.6423, 0.6878, 0.6456], ["O", 0.116, 0.1244, 0.9178], ["O", 0.6566, 0.3516, 0.8818], ["O", 0.5738, 0.9924, 0.9107], ["Ta", 0.1397, 0.1767, 0.8286], ["Ta", 0.6837, 0.6693, 0.9387], ["Ta", 0.4953, 0.31, 0.9427], ["O", 0.1673, 0.3434, 0.5976], ["O", 0.8244, 0.2632, 0.7992], ["O", 0.7185, 0.324, 0.6031], ["Ta", 0.343, 0.3846, 0.7796], ["Sr", 0.9336, 0.7255, 0.8101], ["O", 0.5023, 0.9784, 0.9659], ["O", 0.9867, 0.0021, 0.9671], ["O", 0.1622, 0.7396, 0.6493], ["O", 0.0088, 0.2055, 0.8529], ["O", 0.957, 0.807, 0.6464], ["O", 0.6641, 0.485, 0.9253], ["O", 0.7607, 0.2453, 0.6582], ["O", 0.458, 0.1644, 0.9177], ["O", 0.7386, 0.1578, 0.8669], ["Ta", 0.0074, 0.4036, 0.7919], ["O", 0.9162, 0.5717, 0.7024], ["O", 0.3863, 0.9836, 0.7086], ["O", 0.0238, 0.2592, 0.6408], ["O", 0.9179, 0.43, 0.889], ["O", 0.1389, 0.337, 0.8057], ["O", 0.8233, 0.6875, 0.9668], ["Ta", 0.265, 0.047, 0.6856], ["O", 0.4994, 0.5496, 0.8012], ["O", 0.999, 0.6501, 0.9172], ["O", 0.852, 0.6758, 0.6005], ["O", 0.1546, 0.8263, 0.9664], ["O", 0.4844, 0.3766, 0.7561], ["O", 0.8602, 0.8865, 0.7171], ["O", 0.3044, 0.7695, 0.9197], ["Ta", 0.4682, 0.6282, 0.6285], ["O", 0.4734, 0.9812, 0.6016], ["O", 0.2493, 0.6601, 0.7174], ["O", 0.023, 0.5133, 0.966], ["Ta", 0.8228, 0.8522, 0.6281], ["O", 0.9554, 0.7332, 0.7556], ["O", 0.4368, 0.778, 0.6479], ["O", 0.0312, 0.5653, 0.8083], ["O", 0.8016, 0.0908, 0.7361], ["O", 0.4517, 0.0673, 0.8582], ["Ta", 0.7962, 0.43, 0.6756], ["O", 0.8877, 0.1577, 0.9142], ["O", 0.3365, 0.441, 0.6448], ["O", 0.0756, 0.3631, 0.7007], ["O", 0.5433, 0.7109, 0.9216], ["O", 0.6926, 0.6026, 0.7219], ["O", 0.162, 0.8128, 0.6021], ["O", 0.7789, 0.5396, 0.6491], ["Ta", 0.9973, 0.1548, 0.9463], ["O", 0.9727, 0.4862, 0.6501], ["O", 0.6627, 0.8206, 0.6006], ["O", 0.9778, 0.9903, 0.6016], ["O", 0.5209, 0.4999, 0.9658], ["Ta", 0.1365, 0.6797, 0.9427], ["O", 0.3629, 0.0138, 0.6544], ["O", 0.1754, 0.1256, 0.6603], ["Ta", 0.9301, 0.2672, 0.882], ["Ta", 0.2382, 0.2768, 0.8954], ["O", 0.8403, 0.1612, 0.5991], ["O", 0.4939, 0.822, 0.8142], ["Ta", 0.4909, 0.844, 0.9367], ["O", 0.1451, 0.3821, 0.8952], ["O", 0.996, 0.4989, 0.601], ["O", 0.3047, 0.2311, 0.8037], ["O", 0.3306, 0.5691, 0.7682], ["O", 0.0976, 0.8959, 0.7022], ["O", 0.3889, 0.498, 0.7126], ["O", 0.2968, 0.1867, 0.6041], ["Sr", 0.9553, 0.1203, 0.6875], ["Ta", 0.9832, 0.6573, 0.6301], ["O", 0.8497, 0.6272, 0.859], ["Ta", 0.874, 0.3072, 0.6253], ["Ta", 0.7149, 0.9019, 0.736], ["O", 0.1447, 0.3132, 0.9655], ["O", 0.8062, 0.7281, 0.909]]}, "definitions": "The barrier for holes is the channel's valence edge less the insulator's, and that for electrons is the insulator's conduction edge less the channel's. By our own rule, the glass's valence edge passes over one filled level for every 20 anions, which in oxides usually puts it 0.2 to 0.7 eV under the highest, and with nitrogen can put it further. Its conduction edge passes over up to as many empty levels that are spread over fewer than ten atoms.", "run_times": ["r²SCAN and HSE06 on the channel's crystal (8 atoms): 8 s on 16 vCPUs (Intel Xeon).", "melt, quench and vibrations of the glass with PET-MAD, 6 runs (97 atoms): 2,061 to 2,220 s each on 4 vCPUs (AMD EPYC).", "r²SCAN relaxation of the glass in the DFT code, 6 runs (97 atoms): 237 to 556 s each on 16 vCPUs (AMD EPYC, Intel Xeon).", "levels of the glass in the DFT code, once with HSE06 and twice with dielectric-dependent PBE0, 6 runs (97 atoms): 220 to 418 s each on 16 vCPUs (AMD EPYC, Intel Xeon).", "melt and quench of the insulator on the channel with PET-MAD, 10 runs (277 atoms): 1,238 to 3,341 s each on 16 vCPUs (AMD EPYC).", "r²SCAN relaxation of the stack in the DFT code, 10 runs (373 atoms): 263 to 533 s each on 16 vCPUs (AMD EPYC, Intel Xeon)."]}